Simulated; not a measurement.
{"formula": "C12H13ClO", "space_group": "Cc", "property": "Bader charges", "method": {"name": "r²SCAN+rVV10, with Bader's analysis of the density", "program": "our DFT code", "known_error": "In our tests on over 100 crystals, our DFT code's and VASP's mean charges of an element differed by 0.01 e in the median, and by about 0.3 e at most, in perchlorates, where our DFT code's match a calculation with all the electrons."}, "notes": ["Sites are numbered by element in the order of the structure's list, and are given only where an element's atoms differ by 0.05 e or more.", "A Bader charge is not an oxidation state: in a salt it's usually smaller, and in an alloy it also counts how the atoms share the space.", "Our own script averages the atoms' charges, and gives any maximum of the density on a bond between two like atoms of a non-metal or metalloid to those atoms.", "The remaining notes are on the crystal's structure and ground state.", "In a crystal of molecules, the gap in r²SCAN+rVV10 was typically 35 to 45% narrower than by G₀W₀ in our tests."], "structure": {"cell": {"a": 11.262, "b": 18.652, "c": 5.808, "beta": 119.13}, "sites": [["C", "4a", 0, 0.0656, 0], ["C", "4a", 0.0373, 0.1376, 0.6182], ["C", "4a", 0.0486, 0.3235, 0.7914], ["C", "4a", 0.0661, 0.4268, 0.5251], ["C", "4a", 0.1296, 0.0815, 0.0421], ["C", "4a", 0.1318, 0.3593, 0.6826], ["C", "4a", 0.1491, 0.1166, 0.8517], ["C", "4a", 0.221, 0.316, 0.619], ["C", "4a", 0.2877, 0.3536, 0.8349], ["C", "4a", 0.3469, 0.2418, 0.4995], ["C", "4a", 0.3884, 0.4138, 0.2641], ["C", "4a", 0.4047, 0.3767, 0.0708], ["H", "4a", 0.026, 0.3614, 0.909], ["H", "4a", 0.0526, 0.1654, 0.4709], ["H", "4a", 0.0431, 0.4649, 0.6411], ["H", "4a", 0.1017, 0.2776, 0.9147], ["H", "4a", 0.1329, 0.4528, 0.4636], ["H", "4a", 0.2512, 0.1266, 0.8858], ["H", "4a", 0.2866, 0.4254, 0.2296], ["H", "4a", 0.3273, 0.2046, 0.3415], ["H", "4a", 0.3955, 0.2139, 0.6889], ["H", "4a", 0.4108, 0.286, 0.5012], ["H", "4a", 0.4511, 0.1955, 0.1316], ["H", "4a", 0.4696, 0.0854, 0.8486], ["H", "4a", 0.4869, 0.4623, 0.6496], ["O", "4a", 0.2157, 0.2686, 0.4454], ["Cl", "4a", 0.27, 0.056, 0.3361]], "relaxed_in": "r²SCAN+rVV10", "starting_structure": "a measured one from the Crystallography Open Database"}, "values": {"mean_charges_e": {"C": 0.08, "H": 0.04, "O": -1.16, "Cl": -0.26}, "charges_of_unlike_sites_e": {"C1": 0.0, "C2": -0.02, "C3": -0.02, "C4": -0.02, "C5": 0.03, "C6": 0.12, "C7": 0.01, "C8": 0.5, "C9": -0.08, "C10": 0.42, "C11": -0.04, "C12": 0.04, "H1": 0.01, "H2": 0.07, "H3": 0.01, "H4": 0.03, "H5": 0.0, "H6": 0.07, "H7": 0.05, "H8": 0.07, "H9": 0.04, "H10": 0.06, "H11": -0.01, "H12": 0.0, "H13": 0.09}, "mean_basin_volumes_Å3": {"C": 10.5, "H": 7.2, "O": 15.7, "Cl": 29.8}}, "ground_state": {"method": "r²SCAN+rVV10", "program": "our DFT code", "energy_above_hull_meV_per_atom": 256, "magnetic_order": "none"}, "run_times": {"this_property": ["Our DFT code, r²SCAN+rVV10 single point with Bader charges (54 atoms, 80 k-points): 35 s on 16 vCPUs (Intel Xeon)."]}}